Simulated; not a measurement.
{"series": "on bare Ru(0001): CoCp(CO)₂ loses one CO after another, the first as it arrives from the gas", "what_changes": "the number of ligands already lost", "about": "These values are gathered from the members' own records, and the series may have further members that aren't given here. A pair of members is compared in the methods that have both. The methods disagree on it if two put it in opposite orders, each by more than any stated margin, and it's otherwise too close to tell if one is within that margin. Signs are counted likewise. A percentage is null where the mean size is within the margin. Agreement between methods doesn't show that they're right.", "quantities": [{"quantity": "the largest rise on the whole way from the reactants to the products, any desorption included, in eV", "methods_and_checks": [{"for": ["0"], "about": "Plane-wave PAW DFT on slabs in the DFT code, with no zero-point terms. A learned potential proposed the structures, r²SCAN+rVV10 converged them, and any other method is a single point on those. This sort of step missed our check against measurements. Against 10 barriers from the gas to the dissociation of H₂, CH₄ and NH₃ on elemental metals, derived from experiments, r²SCAN+rVV10 was off by 0.34 eV on average (55% of their mean size), and too low in 9. Of 24 differences over 0.3 eV between those cases, r²SCAN+rVV10 had the right sign in 24, and was off by 0.26 eV (35%) on average. Most of the references are for a rigid face, where ours relaxes. That of H₂ on Ru is on the way in from the gas, where ours is a later saddle. No precursor was checked. RPBE has no dispersion term, so can put a state that dispersion binds, as it does a large adsorbed molecule, far too high. The methods' agreement is therefore also counted without it."}, {"for": ["1"], "about": "Plane-wave PAW DFT on slabs in the DFT code, with no zero-point terms. A learned potential proposed the structures, r²SCAN+rVV10 converged them, and any other method is a single point on those. This sort of step hasn't been checked against measurements. Where 17 of our saddles' energies from the gas were set against experiments, mostly for small molecules on silicon and metals, r²SCAN+rVV10 was off by 0.38 eV on average (70% of their mean size), and too low in 16. On the same structures the error was 0.30 eV (55%) in rev-vdW-DF2, 0.28 eV (51%) in RPBE. RPBE has no dispersion term, so can put a state that dispersion binds, as it does a large adsorbed molecule, far too high. The methods' agreement is therefore also counted without it."}], "members": [{"member": "0", "note": "No saddle was found.", "r²SCAN+rVV10": 0.0}, {"member": "1", "note": "Its own record lists a doubt.", "r²SCAN+rVV10": 0.4, "rev-vdW-DF2": 0.39, "RPBE": 0.33}]}, {"quantity": "the reaction energy, in eV", "methods_and_checks": [{"for": ["0"], "about": "Plane-wave PAW DFT on slabs in the DFT code, with no zero-point terms. A learned potential proposed the structures, r²SCAN+rVV10 converged them, and any other method is a single point on those. This sort of step missed our check against measurements. Against 10 barriers from the gas to the dissociation of H₂, CH₄ and NH₃ on elemental metals, derived from experiments, r²SCAN+rVV10 was off by 0.34 eV on average (55% of their mean size), and too low in 9. Of 24 differences over 0.3 eV between those cases, r²SCAN+rVV10 had the right sign in 24, and was off by 0.26 eV (35%) on average. Most of the references are for a rigid face, where ours relaxes. That of H₂ on Ru is on the way in from the gas, where ours is a later saddle. No precursor was checked. RPBE has no dispersion term, so can put a state that dispersion binds, as it does a large adsorbed molecule, far too high. The methods' agreement is therefore also counted without it."}, {"for": ["1"], "about": "Plane-wave PAW DFT on slabs in the DFT code, with no zero-point terms. A learned potential proposed the structures, r²SCAN+rVV10 converged them, and any other method is a single point on those. This sort of step hasn't been checked against measurements. Where 17 of our saddles' energies from the gas were set against experiments, mostly for small molecules on silicon and metals, r²SCAN+rVV10 was off by 0.38 eV on average (70% of their mean size), and too low in 16. On the same structures the error was 0.30 eV (55%) in rev-vdW-DF2, 0.28 eV (51%) in RPBE. RPBE has no dispersion term, so can put a state that dispersion binds, as it does a large adsorbed molecule, far too high. The methods' agreement is therefore also counted without it."}], "members": [{"member": "0", "r²SCAN+rVV10": -4.25, "rev-vdW-DF2": -3.76, "RPBE": -2.01}, {"member": "1", "note": "Its own record lists a doubt.", "r²SCAN+rVV10": 0.05, "rev-vdW-DF2": 0.03, "RPBE": -0.17}], "agreement": {"margin": 0.03, "all methods but RPBE": {"on_each_member's_sign": {"agree": 1, "disagree": 0, "too_close_to_tell": 1}, "on_each_pair's_order": {"agree": 1, "disagree": 0}}, "all methods": {"on_each_member's_sign": {"agree": 1, "disagree": 1}, "on_each_pair's_order": {"agree": 1, "disagree": 0}}, "rev-vdW-DF2 against r²SCAN+rVV10": {"on_each_member's_sign": {"agree": 1, "disagree": 0, "too_close_to_tell": 1}, "on_each_pair's_order": {"agree": 1, "disagree": 0}, "mean_difference": 0.235, "mean_absolute_difference_as_percent_of_the_mean_size": 11.9, "mean_absolute_difference_in_changes_between_members_as_percent_of_their_mean_size": 11.9}, "RPBE against r²SCAN+rVV10": {"on_each_member's_sign": {"agree": 1, "disagree": 1}, "on_each_pair's_order": {"agree": 1, "disagree": 0}, "mean_difference": 1.01, "mean_absolute_difference_as_percent_of_the_mean_size": 57.2, "mean_absolute_difference_in_changes_between_members_as_percent_of_their_mean_size": 57.2}}}]}